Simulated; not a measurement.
{"formula": "Nb5Ga4", "space_group": "P6_3/mcm", "property": "optical response and colour of a metal", "method": {"name": "r²SCAN", "program": "dft", "known_error": "In our tests on 21 metals, its reflectance near 633 nm missed the measured one by 4 percentage points in the median, but by 19 to 28 in copper, TiN and AuAl₂, and in an earlier test by 38 in VN."}, "notes": ["The spectrum is that of independent particles, without local fields or spin–orbit coupling. The free electrons' damping isn't calculated, but taken as 0.1 eV. The transitions between bands are smeared by 0.1 eV, and their lifetimes, which would smooth peaks and dips, are left out.", "A reflectance is a flat surface's at normal incidence, and the colour is that of its mirror reflection in daylight. They and ε are means over polarisations. The film is free-standing and has that mean ε, and the sunlight is AM1.5G. The sphere is far smaller than the wavelength, and a value for a range is a mean over photon energy.", "The lowest plasmon is taken as the first energy at which ε₁ rises through zero with an ε₂ under 2, or under 5 if that zero is sharp. The strongest peak of energy loss can lie far higher. Over 8 eV ε₁ often grazes zero, so the plasmon can be many eV wide, and another zero could have counted. Its energy hasn't been tested against measurement."], "values": {"unscreened_plasma_energy_of_free_electrons_eV": 2.62, "least_unscreened_plasma_energy_over_polarisations_eV": 2.43, "polarisation_of_plasmon_and_onset": "along c", "lowest_plasmon_eV": 18.94, "interband_onset_eV": null, "reflectance_percent": {"450 nm": 50, "550 nm": 51, "633 nm": 56, "650 nm": 57}, "permittivity_at_633_nm": {"ε1": -0.57, "ε2": 22}, "interband_ε2": {"0.5 eV": 60, "0.75 eV": 47, "1 eV": 40, "1.25 eV": 36, "1.5 eV": 33, "2 eV": 21, "3 eV": 17, "5 eV": 11}, "plasmonic_quality_−ε1/ε2_at_633_nm": 0.03, "colour_CIELAB": {"L*": 77, "a*": 3, "b*": 2, "C*": 4}, "sunlight_absorbed_by_an_opaque_piece_percent": 43, "daylight_through_a_10_nm_film_percent": 23, "width_of_hyperbolic_range_eV": 0.0, "absorption_of_a_small_sphere_in_water_um2_per_um3": {"400 to 700 nm": 13, "700 to 1350 nm": 4.0}, "mean_interband_ε2_from_800_to_2500_nm": 42}, "structure": {"cell": {"a": 7.956, "c": 5.441}, "sites": [["Nb", "4d", "1/3", "2/3", 0], ["Nb", "6g", 0.2794, 0, 0.25], ["Ga", "2b", 0, 0, 0], ["Ga", "6g", 0.6153, 0, 0.25]], "relaxed_in": "r²SCAN", "starting_structure": "a measured one from the Crystallography Open Database"}, "ground_state": {"method": "r²SCAN", "program": "dft", "energy_above_hull_meV_per_atom": 16, "magnetic_order": "none"}, "notes_on_the_results": {"notes": ["The free electrons' plasma energy is 2.62 eV (2.4 across c and 3.0 along c). The plasmon is given for light polarised along c, where the crystal conducts best. That polarisation's ε₁ first rises through zero at 0.53 eV, but with an ε₂ of 69 that is too damped to count as a plasmon. The lowest zero that is sharp, or has little loss, is the plasmon at 18.94 eV.", "Up to 8 eV, the mean ε₂ of the transitions between bands has a local peak of 10 at 7.5 eV. For light polarised along c, the ε₂ of the transitions between bands is already over 1 at 0.3 eV, the lowest energy that is looked at, so no onset is given. A clear window, in which it stays under 1 just above the plasmon, is looked for only where the plasmon lies under 5 eV.", "At 633 nm, by axis, ε is 1.0 + 23i across c and −3.8 + 21i along c. Depending on the polarisation, it reflects 55% across c and 58% along c, a contrast of 3 points.", "The absorption of a small sphere of it in water has no strong, clear peak between 0.5 and 5 eV, but rises to 51 μm² per μm³ by 5 eV. The sphere's plasmon needs ε₁ near −3.5 and a small ε₂.", "From 0.82 eV to 2.31 eV, ε₁ is negative for one polarisation and positive for another, and that is the widest of several such stretches. But to count as hyperbolic it has to be larger in size than ε₂ in both, and no such range is 0.05 eV wide. Within that stretch it comes nearest at 2.21 eV, where ε is 2.8 + 20i across c and −2.2 + 16i along c."]}, "run_times": {"this_property": ["r²SCAN single point with independent-particle optics (18 atoms, 288 k-points, 139 empty bands): 83 min on 4 vCPUs (AMD EPYC)."]}}